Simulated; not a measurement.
{"formula": "MoSi2", "space_group": "P6_222", "property": "a dopant's or impurity's charge states, levels and formation energy", "of": {"defect": "interstitial P"}, "series": ["Guests between the atoms in MoSi2 (P6_222)", "P between the atoms in different crystals"], "results": {"r²SCAN": {"method": {"name": "r²SCAN supercell at one k-point, searched from several starting structures in PBEsol, corrected for its size, and set against HSE06's band edges, with the energies of the states that are stable or nearly so from a larger supercell of 162 atoms at four k-points", "program": "VASP 6.6.1 for the supercells and the alignment of the band edges, and our DFT code for the host's permittivities, gap in HSE06 and competing phases, with our own scripts for the search, the relaxations and the size correction", "known_error": "As it's run here, against 10 measured levels of interstitials (all in Si or Ge), this method was 0.08 eV off on average, or 7% of the gap (18% at worst), where guessing mid-gap is 27% off. Any that it didn't find in the gap (2) count as at its edge. That passed our mark. For impurities of all sorts it missed our pass mark in Ge, since it lacked over a fifth of the levels and it often mistook the change from one guest to another: 29 levels were 24% of the gap off on average, and mostly too high. The tests of the method as it's run here weren't blind: the calculation, and our rules for which values count, were refined after results on those cases had been seen, though nothing was fitted to them. Formation energies were checked only for 8 interstitial 3d metals in Si, and were 0.43 eV (16%) from measured ones on average, and mostly too low.", "formation_energies": "They are VASP's, all lowered by 0.04 eV, which is our DFT code's difference from it on single points at a charge of −1, each with its own elements. That is because VASP's PAW files here are lighter."}, "values": {"host_band_gap_in_HSE06_eV": 0.54, "stable_charges": [3, 1, -1, -3], "further_charges_may_be_stable": true, "transition_levels": [{"charges": "+3/+1", "above_valence_band_eV": 0.01, "below_conduction_band_eV": 0.53}, {"charges": "+1/-1", "above_valence_band_eV": 0.23, "below_conduction_band_eV": 0.3}, {"charges": "-1/-3", "above_valence_band_eV": 0.53, "below_conduction_band_eV": 0.01}], "formation_energy_with_fermi_level_at_valence_band_top_eV": {"+3": 7.21, "+2": 7.43, "+1": 7.22, "0": 7.58, "-1": 7.68, "-3": 8.75}, "formation_energy_with_fermi_level_in_mid_gap_eV": 7.42, "growth_for_these_energies": {"favours_the_defect": "most", "chemical_potentials_from_elements_at_0_K_eV": {"P": -0.27}, "in_equilibrium_with": ["solid SiP from the Materials Project", "solid MoP from the Materials Project"]}, "capture_of_a_carrier": {"check_of_the_relaxation_energy": {"method": "r²SCAN in VASP, on its own structures, corrected for each cell's size", "in_the_first_supercell_at_one_k_point_eV": 0.12, "in_162_atoms_with_four_k_points_eV": 0.1}, "charge_before": 3, "captures": "electron", "zero_phonon_line_eV": 0.31, "relaxation_energy_eV": 0.12, "mean_phonon_energy_meV": null, "huang_rhys_factor": null, "classical_barrier_to_nonradiative_capture_eV": 0.08, "emission_peak_if_radiative_eV": null, "emission_width_at_300_K_eV": null}}, "bader_charges": {"method": "Bader's partition of r²SCAN's density in our DFT code, on VASP's structures and spins, in units of e. They are usually much smaller than formal charges.", "doubt": "For this defect, or for many in silicon, our DFT code warned of the partition, or left some electrons in basins without a nucleus. So all these charges may be far off.", "by_the_cell's_charge": {"+3": {"guest": -2.36, "nearest_neighbours": [{"element": "Mo", "count": 4, "mean_charge": 0.36, "in_the_perfect_crystal": 0.18}, {"element": "Si", "count": 4, "mean_charge": 0.44, "in_the_perfect_crystal": -0.09}]}, "+1": {"guest": -1.47, "nearest_neighbours": [{"element": "Mo", "count": 2, "mean_charge": 0.17, "in_the_perfect_crystal": 0.18}, {"element": "Si", "count": 3, "mean_charge": 0.19, "in_the_perfect_crystal": -0.09}]}, "−1": {"guest": -1.79, "nearest_neighbours": [{"element": "Mo", "count": 2, "mean_charge": 0.1, "in_the_perfect_crystal": 0.18}, {"element": "Si", "count": 5, "mean_charge": 0.21, "in_the_perfect_crystal": -0.09}]}, "−3": {"guest": -1.66, "nearest_neighbours": [{"element": "Mo", "count": 2, "mean_charge": 0.0, "in_the_perfect_crystal": 0.18}, {"element": "Si", "count": 2, "mean_charge": 0.53, "in_the_perfect_crystal": -0.08}]}}}, "second_code": {"method": "Our DFT code repeated the stable states in r²SCAN as single points on VASP's structures and spins, with its own PAW files and its own energies of the elements. It then searched each for a lower electronic state, with the spin free and the atoms held. The structures, the band edges, any change in a larger supercell and any hydrogen-like estimate are taken from the first calculation, so those aren't checked.", "levels_above_valence_band": {"(+3/+1)": {"VASP_eV": 0.01, "dft_eV": 0.02, "difference_as_percent_of_the_gap": 2.0}, "(+1/−1)": {"VASP_eV": 0.23, "dft_eV": 0.23, "difference_as_percent_of_the_gap": -1.3}}, "formation_energy_from_the_elements_in_mid_gap": {"VASP_eV": 7.18, "dft_eV": 7.14, "difference_as_percent": -0.5}, "search_by_charge": {"+3": "It found no state more than 0.05 eV lower.", "+1": "It found no state more than 0.05 eV lower.", "−1": "It found no state more than 0.05 eV lower.", "−3": "It found no state more than 0.05 eV lower."}}}, "HSE06": {"method": {"name": "HSE06 supercell at one k-point, with the atoms relaxed from where r²SCAN left them after a search in PBEsol, and corrected for its size, with r²SCAN's changes of energy in a larger supercell of 162 atoms at four k-points", "program": "Our DFT code, after the semilocal runs in VASP 6.6.1, with our own scripts for the search, the relaxations and the size correction", "known_error": "As it's run here, against 9 measured levels of interstitials (all in Si or Ge), this method was 0.13 eV off on average, or 12% of the gap (28% at worst), where guessing mid-gap is 26% off. Any that it didn't find in the gap (2) count as at its edge. That missed our pass mark, since it lacked over a fifth of the levels. It gave no value for 1 more. For impurities of all sorts it missed our pass mark in Ge, since it lacked over a fifth of the levels and it often mistook the change from one guest to another: 30 levels were 24% of the gap off on average, and mostly too high. The tests of the method as it's run here weren't blind: the calculation, and our rules for which values count, were refined after results on those cases had been seen, though nothing was fitted to them."}, "values": {"host_band_gap_eV": 0.54, "stable_charges": null, "transition_levels": [{"charges": "+1/-1", "above_valence_band_eV": null, "below_conduction_band_eV": null}, {"charges": "-1/-3", "above_valence_band_eV": null, "below_conduction_band_eV": null}]}}, "DD-RSH-CAM": {"method": {"name": "DD-RSH-CAM supercell at one k-point, with the atoms relaxed from where r²SCAN left them after a search in PBEsol, and corrected for its size, with r²SCAN's changes of energy in a larger supercell of 162 atoms at four k-points", "program": "Our DFT code, after the semilocal runs in VASP 6.6.1, with our own scripts for the search, the relaxations and the size correction", "known_error": "As it's run here, against 9 measured levels of interstitials (all in Si or Ge), this method was 0.23 eV off on average, or 20% of the gap (54% at worst), and mostly too high, where guessing mid-gap is 26% off. Any that it didn't find in the gap (2) count as at its edge. That missed our pass mark, since it lacked over a fifth of the levels. It gave no value for 1 more. For impurities of all sorts it missed our pass mark in Ge, since it lacked over a fifth of the levels and it often mistook the change from one guest to another: 30 levels were 23% of the gap off on average, and mostly too high. The tests of the method as it's run here weren't blind: the calculation, and our rules for which values count, were refined after results on those cases had been seen, though nothing was fitted to them."}, "values": {"host_band_gap_eV": 0.36, "stable_charges": [1, -1], "further_charges_may_be_stable": true, "transition_levels": [{"charges": "+1/-1", "above_valence_band_eV": 0.04, "below_conduction_band_eV": 0.32}]}}}, "agreement": "The functionals r²SCAN and DD-RSH-CAM agree that this defect can turn positive (a donor level) or negative (an acceptor level), but not on its charges: in r²SCAN it is stable at a charge of +3, +1, −1 and −3; in DD-RSH-CAM at +1 and −1. A level counts here however deep it is, and needn't dope the crystal. Further charges may be stable in each. The defect has no settled list of charges in HSE06. The one level that can be compared is (+1/−1): r²SCAN and DD-RSH-CAM put it 43% and 11% of the way up their gaps, and differ by 32% of the gap. Levels that aren't settled in HSE06 are left out of this comparison, and may differ more. These results aren't independent: the hybrids start from r²SCAN's structures and spins, or from each other's, and try no other charge, and r²SCAN takes HSE06's band edges.", "formation_energy_from_the_elements_in_mid_gap": {"about": "The guest comes from its element at 0 K, and any atom that it replaces returns to its own, so no compound limits their chemical potentials. The Fermi level is in the middle of HSE06's gap, and each method has its own lowest charge there. The elements have r²SCAN's structures and magnetic orders in each method, but for weak moments and moves worth under 0.05 eV, and any change that r²SCAN found in a larger supercell is added in each, except as the notes on HSE06 say. Unless it's noted otherwise, the r²SCAN and rev-vdW-DF2 values are VASP's, shifted by our DFT code's difference from it on single points in r²SCAN. The HSE06 value comes from the same code and supercells as its levels, with no dispersion forces. The rev-vdW-DF2 value comes from single points in VASP on r²SCAN's structures and spins, at each charge within 0.5 eV of the lowest in r²SCAN. HSE06's and rev-vdW-DF2's formation energies haven't been checked against measurements.", "r²SCAN": {"program": "VASP, shifted towards our DFT code", "charge": -1, "energy_eV": 7.14}, "HSE06": {"no_value": "It isn't settled in this method."}, "rev-vdW-DF2": {"program": "VASP, shifted towards our DFT code", "charge": -1, "energy_eV": 6.76}, "agreement": {"on_the_sign": "they agree", "spread_eV": 0.38, "spread_as_percent_of_the_mean_size": 5}}, "explaining_quantities": {"about": "These are for the first supercell, and the charges that came out stable, except those whose energy is only an estimate. Each functional relaxes from the last one's structure, and stops once it's predicted to gain under 8 meV more (16 in r²SCAN, after its first step), so distances may be a few hundredths of an Å off its own minimum, or still the last one's. One k-point can split bonds that should be equal, by as much as 6% for a soft centre in a narrow gap, and so a splitting of that size doesn't show a real distortion. A guest's move off its site may be false too. Orbitals are Kohn–Sham ones at the supercell's one k-point, which misses the band edges, and count from that functional's own valence-band top with no correction for the cell's charge, so they aren't transition levels. The nearest atoms needn't all be bonded.", "host_band_edges_on_r²SCAN's_structure_with_the_mean_potentials_aligned": {"r²SCAN": {"valence_band_top_eV": 0.0, "conduction_band_bottom_eV": 0.16}, "HSE06": {"valence_band_top_eV": -0.21, "conduction_band_bottom_eV": 0.32}}, "host_static_permittivity_in_r²SCAN_principal_values": [47.0, 55.0, 55.0], "r²SCAN": {"moments_and_shares": "within VASP's atomic spheres", "by_charge": {"+3": {"nearest_atoms_Å": {"Si": [2.15, 2.15, 2.16, 2.16], "Mo": [2.56, 2.57, 2.58, 2.61]}, "largest_move_of_a_host_atom_Å": 0.53, "the_cell's_moment_μB": 0, "highest_filled_orbital": {"eV": -0.14, "percent_on_the_guest": 1}, "lowest_empty_orbital": {"eV": 0.24, "percent_on_the_guest": 1}}, "+1": {"nearest_atoms_Å": {"Si": [2.03, 2.35, 2.36], "Mo": [2.15, 2.19]}, "largest_move_of_a_host_atom_Å": 0.86, "the_cell's_moment_μB": 0, "highest_filled_orbital": {"eV": -0.32, "percent_on_the_guest": 0}, "lowest_empty_orbital": {"eV": 0.32, "percent_on_the_guest": 7}}, "-1": {"no_atom_moved_in_this_functional": true, "nearest_atoms_Å": {"Si": [2.11, 2.12, 2.5, 2.53, 2.55, 2.6], "Mo": [2.19, 2.2]}, "largest_move_of_a_host_atom_Å": 0.46, "the_cell's_moment_μB": 0, "highest_filled_orbital": {"eV": -0.27, "percent_on_the_guest": 2}, "lowest_empty_orbital": {"eV": 0.5, "percent_on_the_guest": 0}}, "-3": {"nearest_atoms_Å": {"Si": [2.05, 2.06, 2.55], "Mo": [2.21, 2.21]}, "largest_move_of_a_host_atom_Å": 0.62, "the_cell's_moment_μB": 0, "highest_filled_orbital": {"eV": -0.16, "percent_on_the_guest": 2}, "lowest_empty_orbital": {"eV": 0.55, "percent_on_the_guest": 0}}}}, "HSE06": {"moments_and_shares": "Hirshfeld's and Voronoi's, in our DFT code", "by_charge": {"+1": {"is_settled": false, "nearest_atoms_Å": {"Si": [2.03, 2.35, 2.36], "Mo": [2.15, 2.19]}, "largest_move_of_a_host_atom_Å": 0.85, "the_cell's_moment_μB": 0, "highest_filled_orbital": {"eV": -0.35, "percent_on_the_guest": 0}, "lowest_empty_orbital": {"eV": 0.65, "percent_on_the_guest": 9}}, "-1": {"is_settled": false, "nearest_atoms_Å": {"Si": [2.1, 2.11, 2.51, 2.54, 2.55, 2.6], "Mo": [2.19, 2.2]}, "largest_move_of_a_host_atom_Å": 0.45, "the_cell's_moment_μB": 0, "highest_filled_orbital": {"eV": -0.32, "percent_on_the_guest": 3}, "lowest_empty_orbital": {"eV": 0.87, "percent_on_the_guest": 2}}, "-3": {"is_settled": false, "nearest_atoms_Å": {"Si": [2.05, 2.06, 2.56], "Mo": [2.21, 2.21]}, "largest_move_of_a_host_atom_Å": 0.59, "the_cell's_moment_μB": 0, "highest_filled_orbital": {"eV": -0.25, "percent_on_the_guest": 3}, "lowest_empty_orbital": {"eV": 0.92, "percent_on_the_guest": 0}}}}, "DD-RSH-CAM": {"moments_and_shares": "Hirshfeld's and Voronoi's, in our DFT code", "by_charge": {"+1": {"nearest_atoms_Å": {"Si": [2.04, 2.35, 2.36], "Mo": [2.16, 2.2]}, "largest_move_of_a_host_atom_Å": 0.85, "the_cell's_moment_μB": 0, "highest_filled_orbital": {"eV": -0.35, "percent_on_the_guest": 1}, "lowest_empty_orbital": {"eV": 0.47, "percent_on_the_guest": 8}}, "-1": {"nearest_atoms_Å": {"Si": [2.1, 2.12, 2.51, 2.54, 2.55, 2.6], "Mo": [2.19, 2.2]}, "largest_move_of_a_host_atom_Å": 0.46, "the_cell's_moment_μB": 0, "highest_filled_orbital": {"eV": -0.31, "percent_on_the_guest": 4}, "lowest_empty_orbital": {"eV": 0.66, "percent_on_the_guest": 2}}}}}, "structure": {"host": {"relaxed_in": "r²SCAN", "relaxed_by": "our DFT code", "cell": {"a": 4.584, "c": 6.577}, "sites": [["Mo", "3c", 0.5, 0, 0], ["Si", "6i", 0.1639, 0.3278, 0]], "starting_structure": "a calculated one from the Materials Project"}, "defect_in_r²SCAN": {"supercell_vectors_Å": [[0.0, -7.94, -6.577], [0.0, -7.94, 6.577], [-9.168, 0.0, -6.577]], "the_16_nearest_atoms_from_the_guest_by_charge_Å": {"+3": [["Si", -0.29, -1.63, -1.38], ["Si", 1.54, -0.55, 1.4], ["Si", -1.54, 0.6, 1.39], ["Si", 0.26, 1.66, -1.36], ["Mo", 2.33, 0.04, -1.06], ["Mo", -2.34, 0.0, -1.07], ["Mo", -1.21, -2.0, 1.09], ["Mo", 1.19, 2.05, 1.09], ["Si", 1.15, 0.63, -3.33], ["Si", -1.17, -0.59, -3.34], ["Si", -1.13, -0.7, 3.36], ["Si", 1.11, 0.74, 3.36], ["Si", 1.14, -3.27, 1.11], ["Si", 2.28, -2.65, -1.08], ["Si", -1.15, 3.31, 1.11], ["Si", -2.3, 2.69, -1.09]], "+1": [["Si", 0.26, 1.53, -1.31], ["Mo", -1.1, 0.28, 1.83], ["Mo", 0.25, -1.96, -0.94], ["Si", -2.18, -0.48, -0.74], ["Si", 1.33, -1.14, 1.58], ["Si", 1.3, 1.59, 1.54], ["Si", 2.47, -0.49, -0.78], ["Si", -0.99, -2.37, 1.49], ["Mo", -2.12, 2.19, -0.7], ["Mo", 1.38, 0.22, -3.01], ["Si", -1.0, -1.12, -2.97], ["Si", -0.97, 2.85, 1.51], ["Mo", 2.49, 2.27, -0.71], ["Si", -1.14, 1.59, -3.09], ["Si", 0.14, 3.69, -0.63], ["Si", -3.27, -1.1, 1.5]], "-1": [["Si", -1.35, -0.82, 1.4], ["Si", 1.4, -0.79, -1.39], ["Mo", -1.37, 0.9, -1.46], ["Mo", 1.46, 0.88, 1.4], ["Si", -1.17, -1.87, -1.19], ["Si", -1.05, 2.04, 1.06], ["Si", 1.28, -1.88, 1.15], ["Si", 1.15, 2.05, -1.11], ["Mo", -1.11, -3.23, 1.03], ["Mo", 0.08, -1.27, 3.36], ["Mo", -3.36, 0.73, 1.08], ["Mo", 1.2, -3.23, -1.09], ["Mo", 0.03, -1.26, -3.39], ["Si", -3.38, -0.58, -1.15], ["Si", 0.06, 1.47, 3.33], ["Si", 0.03, 1.47, -3.38]], "-3": [["Si", -1.04, -1.44, 1.02], ["Si", -1.0, 1.65, 0.73], ["Mo", -0.6, 0.19, -2.12], ["Mo", 2.03, 0.19, 0.86], ["Si", 1.63, -1.09, -1.63], ["Si", 1.64, 1.46, -1.59], ["Si", -0.62, -2.39, -1.62], ["Si", 1.7, -2.37, 0.64], ["Si", 0.55, 0.87, 2.84], ["Mo", -3.1, 0.21, 0.83], ["Si", -0.61, 2.75, -1.63], ["Si", 1.67, 2.75, 0.62], ["Si", -2.84, -1.09, -1.59], ["Si", -2.79, 1.41, -1.51], ["Mo", 0.54, -1.84, 2.9], ["Si", -1.85, -0.45, 2.96]]}}}, "notes": {"on all the methods": ["Charges from +3 to −3 were calculated, in a supercell of 72 atoms whose images lie 10.3 Å apart. There, at one mean-value k-point, away from Γ, VASP relaxed 140 defect structures with PBEsol, and then, with r²SCAN, the best at each charge that the defect held. A relaxation stops, often at its first step in the second functional, once it is predicted to gain under 4 meV more in the first or 8 meV in the second (16 after its first step), and that gain is counted. One that runs out of steps may have up to 50 meV left. The size correction (after Kumagai and Oba) uses a static permittivity of 47 to 55 by axis. That permittivity may not be converged. Of the structures in PBEsol, 72 began from random places, at charges of +3, +2, +1, 0, −1 and −2, and ten of these came to no usable end. Where PBEsol left other forms near the best there, the lowest few were relaxed in r²SCAN too. Last, six in PBEsol began from the best structure of a nearby charge. That stage, with its finds carried to nearby charges, lowered the first supercell's own state by 0.25 eV at 0, 0.08 eV at −1, 0.47 eV at −2 and 0.49 eV at −3. Since the first supercell's size can decide between close structures, two more of them, at a charge of −1, were relaxed in r²SCAN in a larger one too. So were two that came of relaxing a winner's structure at a nearby charge in the first supercell, at charges of 0 and −2. For the charge −1 such a structure lies 0.23 eV (43% of HSE06's gap) below the earlier choice there, and about level with it in the first supercell. It takes that one's place in both cells. A structure that was replaced didn't go on to the hybrids, in which it could be the lower. Afterwards the best structure was relaxed again in r²SCAN with another net moment: 0 μB at −3. Such starting structures were picked by the spins that a hybrid or a second code had found in a first pass, by close d orbitals, or by the next charge's new spin. That gave a lower state, in the first supercell by 0.40 eV at −3 (from 2 to 0 μB).", "Only its likeliest places and some random ones were calculated, so a lower one may have been missed.", "A guest that takes a host atom's site, and leaves that atom between the others, can count as this defect too, but the search often misses such forms. The values aren't compared with those of the two as separate defects, which may cost less.", "Only the nearest neighbours are listed, so longer bonds may be left out.", "Every value leaves out spin–orbit coupling, which in r²SCAN hardly changes the host's gap.", "The host was relaxed with its symmetry kept. On a coarser k-mesh that both codes took, VASP's gap with the supercell's PAW files differs from our DFT code's in HSE06 by +0.002 eV (+0.4%), and in DD-RSH-CAM by −0.005 eV (−1.4%).", "DD-RSH-CAM's share of exact exchange comes from the electronic permittivity in r²SCAN, and wasn't made self-consistent. Fitted to the screening in the random-phase approximation on r²SCAN's bands, its inverse range is 1.50 Å⁻¹.", "The search can still miss a lower structure. In 91 settled defects of a random sample, twelve further random starting structures at each charge that they held lowered the least energy at some Fermi level by over 0.1 eV in 11, in r²SCAN's first supercell. The median of those falls was 0.4 eV (17% of the gap), and the largest 1.9 eV. Counting unstable charges too, 27 of 424 states fell by over 0.1 eV. This record's values include no such further random structures.", "At a charge of 0, −1, −2 and −3, the stage with random starts replaced the search's earlier state, for a gain of under 0.5 eV. That earlier state may not have gone on to any larger supercell or hybrid, where it could be the lower. ", "To scale any error here, 0.1 eV is 19% of this crystal's gap in HSE06. The tests and other runs of ours that the methods' notes cite mostly used earlier builds of the programs."], "on r²SCAN": ["Aligned by the mean electrostatic potential, HSE06's valence-band top lies 0.21 eV below r²SCAN's, and its conduction-band bottom 0.16 eV above r²SCAN's, whose gap is 0.16 eV with the supercell's settings. Unless it is said below, a deep level stays put while those edges move, so its depth changes by that edge's shift.", "With r²SCAN, VASP also relaxed the states that are stable or nearly so in a larger supercell, of 162 atoms whose images lie 13.2 Å apart, and corrected them likewise. That changed their energies by +0.01 eV at +3, +0.03 eV at +2, −0.09 eV at +1, −0.06 eV at 0, −0.14 eV at −1 and −0.13 eV at −3. In that cell they and the perfect crystal were last relaxed with four k-points in place of one, which by itself changed their energies by up to 0.03 eV. The results include those changes, while the structures and the relaxation that follows a capture are the first cell's. Any other charge takes the change of the nearest one that was repeated, or of that one's earlier structure where the larger cell chose another. Counting from the valence-band top, and with the structures that the larger cell chose, the first cell alone gave (+3/+1) at 0.06 eV; (+1/−1) at 0.26 eV; (−1/−3) unsettled at 0.52 eV. A still larger cell might move the formation energy by up to as much again, either way. For the charge −3 the larger cell seems to have fallen into a lower form. Relaxed again in r²SCAN from DD-RSH-CAM's structure, the first cell reaches a like one, 0.15 eV below its earlier state. So at that charge r²SCAN's structure, orbitals and any capture are that form's, as are any single points on it, while its energy is still the larger cell's.", "The level (+3/+1) takes more than one electron at once (negative U), and there the charge +2 lies 0.22 eV higher. The level (+1/−1) takes more than one electron at once (negative U), and there the charge 0 lies 0.12 eV higher. The level (−1/−3) is where those two charges cross, but the charge −2 may be stable between them, since its hole might trap itself in so polar a crystal, and no distortion that would trap it was calculated. The charge of −1 may not be stable at all, since the state at a charge of −2 may lie lower.", "At a charge of −3, it has 2 Si at 2.06 Å and 2 Mo at 2.21 Å. At a charge of −1, it has 5 Si at 2.11 to 2.55 Å and 2 Mo at 2.20 Å. At a charge of +1, it has 3 Si at 2.03 to 2.36 Å and 2 Mo at 2.15 to 2.19 Å, and one Si atom has moved 0.9 Å away from it. At a charge of +3, it has 4 Si at 2.15 Å and 4 Mo at 2.56 to 2.61 Å.", "From its element at 0 K, whatever else that would form, it costs 0.27 eV less.", "At a charge of +3 the defect can capture an electron from the conduction-band bottom, which frees 0.31 eV. The atoms then move, by 1.1 amu^½ Å in mass-weighted distance, and give 0.12 eV to phonons, so the emission peaks at 0.20 eV. Of that relaxation, 0.03 eV is the correction for the cell's size, mostly for the ions' polarisation beyond it. The motion and its forces are only those within the cell. The two states' parabolas cross 0.08 eV up, which is the classical barrier to capture without light. Any error in HSE06's gap passes into these energies. This capture is at the level (+3/+2), 0.22 eV above the valence-band top and 0.31 eV below the conduction-band bottom. That isn't among the levels above, since the state at a charge of +2 misses being stable by 0.22 eV where it comes nearest. In that state, with one unpaired electron and 42% of the atoms' spin on two Mo, it has 4 Si at 2.13 to 2.16 Å and 2 Mo at 2.56 Å. With the atoms held, the captured electron's level lies near its band as the supercell's own run has that, which needn't be at the edge from which these energies count. So it may be mixed with that band's states, which would weaken the forces, and the phonons' energy, the Huang–Rhys factor and any emission's width aren't settled. By these energies so much of what the capture frees goes to phonons that it would hardly give light, so its peak is only for information. In our tests of an earlier version of this method in GaN, emission peaks were 0.15 to 0.9 eV too low, or 4 to 26% of its gap.", "That near the valence-band top, and at so high a charge, (+3/+1) may not lie in the gap at all, given the error of the correction for the cell's size. The search stops at a charge of +3, though the defect may have more electrons to lose. So a level may be missing, and the formation energy too high where the Fermi level is low.", "These further numbers aren't settled. A state at a charge of −2 isn't counted, since a carrier might trap itself more deeply. If it is counted, then by r²SCAN's own states, at +3, +2, +1, 0, −1, −2 and −3, the metastable (−2/−3) lies 0.13 eV below the conduction-band bottom.", "The level (+3/+1) lies inside r²SCAN's own valence band, and would leave the gap if it moved with that edge to HSE06's. The level (−1/−3) lies inside r²SCAN's own conduction band, and would leave the gap if it moved with that edge to HSE06's. The level (−1/−3) lies so near the conduction-band bottom that the charge −3 may not be stable.", "The chemical potentials rest on energies at 0 K in r²SCAN, by our DFT code, of the elements, the host and any competing phases, each relaxed within its symmetry and searched for lower magnetic states in small cells. Those phases were picked from lists of known and predicted crystals by earlier calculations and learned potentials' estimates, so one may have been missed. Unmeasured cells that seem to be only the host with a little of the guest weren't counted."], "on HSE06": ["Our DFT code then relaxed the perfect cell and nine of the defect's structures in HSE06, on the same lattice. The perfect cell's atoms hardly moved. The valence-band top and the gap of 0.54 eV are HSE06's by our DFT code for the crystal's own cell, whose atoms were relaxed likewise, but on a k-mesh and with its symmetry kept. That hardly changed the gap.", "At each structure's end our DFT code searched for a lower electronic state, with the net spin free. The atoms were held in that search, so it can miss a state that is lower only once they have moved. For the states that count it found none more than 0.03 eV lower.", "With r²SCAN, VASP also relaxed the states that are stable or nearly so in a larger supercell, of 162 atoms whose images lie 13.2 Å apart, and corrected them likewise. That changed their energies by +0.01 eV at +3, +0.03 eV at +2, −0.09 eV at +1, −0.06 eV at 0, −0.14 eV at −1 and −0.13 eV at −3. In that cell they and the perfect crystal were last relaxed with four k-points in place of one, which by itself changed their energies by up to 0.03 eV. HSE06 wasn't run in that cell, and its energies at those charges are given the same changes. Any other charge takes the change of the nearest one that was repeated, or of that one's earlier structure where the larger cell chose another. An exception is a charge of −3, where HSE06's energy is changed by +0.02 eV instead. There the larger cell seems to have fallen into a lower form that HSE06's cell already has, and whose gain would otherwise count twice. Relaxed in r²SCAN from HSE06's structure, and corrected likewise, the first cell too ends below its earlier energy, by at least the part that is left out.", "As the Fermi level rises through the gap, the defect's charge seems to go from +1 to −1, then −3. (+1/−1) isn't settled, and came out 0.12 eV above the valence-band top and 0.42 eV below the conduction-band bottom. It takes more than one electron at once (negative U), and there the charge 0 lies 0.12 eV higher by a hydrogen-like estimate. (−1/−3) isn't settled: at a charge of −2, its hole might trap itself in so polar a crystal, and no distortion that would trap it was calculated. Whatever that state's energy, the charges −1 and −3 cross 0.44 eV above the valence-band top and 0.10 eV below the conduction-band bottom. The charge of −1 may not be stable at all, since the state at a charge of −2 may lie lower.", "Counting from the valence-band top, the study from r²SCAN's energies, in the same gap, has (+3/+1) at 0.01 eV; (+1/−1) at 0.23 eV; (−1/−3) unsettled at 0.53 eV.", "At a charge of −3, it has 2 Si at 2.06 Å and 2 Mo at 2.21 Å. At a charge of −1, it has 5 Si at 2.10 to 2.55 Å and 2 Mo at 2.20 Å. At a charge of +1, it has 3 Si at 2.03 to 2.36 Å and 2 Mo at 2.15 to 2.19 Å, and one Si atom has moved 0.8 Å away from it.", "At a charge of +3 it can rearrange, but the best such structure that was found misses being stable by 0.49 eV where it comes nearest: it has 4 Si at 2.16 Å and 4 Mo at 2.56 to 2.61 Å.", "The defect's own relaxation in HSE06 gained 0.00 eV at +3, 0.01 eV at +2, 0.01 eV at +1, 0.01 eV at 0, 0.01 eV at −1 and 0.27 eV at −3.", "These further numbers aren't settled. A state at a charge of −2 isn't counted, since a carrier is held only weakly or loosely, and a distortion that wasn't calculated might trap it. If it is counted, then by HSE06's own states, at +3, +2, +1, 0, −1, −2 and −3, the metastable (−2/−3) lies 0.25 eV above the valence-band top, and the uncounted state at a charge of −2 misses being stable by 0.19 eV."], "on DD-RSH-CAM": ["Our DFT code then relaxed the perfect cell and nine of the defect's structures in DD-RSH-CAM, on the same lattice. The perfect cell's atoms hardly moved. The valence-band top and the gap of 0.36 eV are DD-RSH-CAM's by our DFT code for the crystal's own cell, whose atoms were relaxed likewise, but on a k-mesh and with its symmetry kept. That hardly changed the gap. DD-RSH-CAM's share of exact exchange falls from 100% at short range to 4% at long range, which is the inverse of the crystal's electronic permittivity, and is half way between at 0.3 Å. Where a band edge is made of d levels whose shell isn't full, DD-RSH-CAM's gap can be far too wide: by 1 to 3 eV in the monoxides from MnO to NiO (Liu et al., 2020, J. Phys.: Condens. Matter 32, 015502). In our tests it is 0.7 eV too wide in TiO₂, whose shell is empty, and in LiCoO₂, whose cobalt has no moment, it is 6.5 eV where HSE06 gives 4.2.", "At each structure's end our DFT code searched for a lower electronic state, with the net spin free. The atoms were held in that search, so it can miss a state that is lower only once they have moved. For the states that count it found none more than 0.03 eV lower.", "With r²SCAN, VASP also relaxed the states that are stable or nearly so in a larger supercell, of 162 atoms whose images lie 13.2 Å apart, and corrected them likewise. That changed their energies by +0.01 eV at +3, +0.03 eV at +2, −0.09 eV at +1, −0.06 eV at 0, −0.14 eV at −1 and −0.13 eV at −3. In that cell they and the perfect crystal were last relaxed with four k-points in place of one, which by itself changed their energies by up to 0.03 eV. DD-RSH-CAM wasn't run in that cell, and its energies at those charges are given the same changes. Any other charge takes the change of the nearest one that was repeated, or of that one's earlier structure where the larger cell chose another. An exception is a charge of −3, where DD-RSH-CAM's energy is changed by +0.02 eV instead. There the larger cell seems to have fallen into a lower form that DD-RSH-CAM's cell already has, and whose gain would otherwise count twice. Relaxed in r²SCAN from DD-RSH-CAM's structure, and corrected likewise, the first cell too ends below its earlier energy, by at least the part that is left out.", "As the Fermi level rises through the gap, the defect's charge goes from +1 to −1. (+1/−1) lies 0.04 eV above the valence-band top and 0.32 eV below the conduction-band bottom. It takes more than one electron at once, but there the charge 0 lies 0.04 eV higher by a hydrogen-like estimate, so near that a negative U isn't shown.", "Counting from the valence-band top, the study from r²SCAN's energies, in HSE06's gap of 0.5 eV, has (+3/+1) at 0.01 eV; (+1/−1) at 0.23 eV; (−1/−3) unsettled at 0.53 eV. That puts (+3/+1) 0.53 eV and (+1/−1) 0.30 eV below HSE06's conduction-band bottom.", "At a charge of −1, it has 5 Si at 2.10 to 2.55 Å and 2 Mo at 2.20 Å. At a charge of +1, it has 3 Si at 2.04 to 2.36 Å and 2 Mo at 2.16 to 2.20 Å, and one Si atom has moved 0.9 Å away from it.", "At a charge of −3 it can rearrange, but the best such structure that was found misses being stable by 0.05 eV where it comes nearest: it has 2 Si at 2.06 Å and 2 Mo at 2.22 Å.", "The defect's own relaxation in DD-RSH-CAM gained 0.01 eV at +3, 0.01 eV at +2, 0.01 eV at +1, 0.01 eV at 0, 0.01 eV at −1 and 0.24 eV at −3.", "These further numbers aren't settled. A state at a charge of −2 isn't counted, since a carrier is held only weakly or loosely, and a distortion that wasn't calculated might trap it. If it is counted, then by DD-RSH-CAM's own states, at +3, +2, +1, 0, −1, −2 and −3, the uncounted state at a charge of −2 misses being stable by 0.23 eV.", "The level (+1/−1) lies so near the valence-band top that the charge +1 may not be stable."]}, "run_times": ["HSE06 single point, with a search for lower states, in our DFT code (72 atoms): 204 s on 8 vCPUs (AMD EPYC).", "HSE06 relaxation, with a search for lower states, in our DFT code, 10 runs (72 to 73 atoms): 83 to 1,760 s each on 8 vCPUs (AMD EPYC, Intel Xeon).", "HSE06 band edges of the host in our DFT code, 2 runs (9 atoms): 5 to 23 s each on 16 vCPUs (AMD EPYC, Intel Xeon).", "HSE06 relaxation of the host's own cell in our DFT code (9 atoms): 14 s on 8 vCPUs (AMD EPYC).", "DD-RSH-CAM single point, with a search for lower states, in our DFT code (72 atoms): 238 s on 8 vCPUs (AMD EPYC).", "DD-RSH-CAM relaxation, with a search for lower states, in our DFT code, 10 runs (72 to 73 atoms): 83 to 1,080 s each on 8 vCPUs (AMD EPYC, Intel Xeon).", "DD-RSH-CAM band edges of the host in our DFT code (9 atoms): 10 s on 16 vCPUs (AMD EPYC).", "DD-RSH-CAM relaxation of the host's own cell in our DFT code (9 atoms): 30 s on 8 vCPUs (Intel Xeon).", "DD-RSH-CAM band edges of the host in our DFT code (9 atoms): 13 s on 8 vCPUs (AMD EPYC).", "HSE06 single point of a reference in our DFT code (4 atoms): 9 s on 8 vCPUs (AMD EPYC).", "r²SCAN single point, with a search for lower states, in our DFT code, 5 runs (72 to 73 atoms): 38 to 152 s each on 8 vCPUs (AMD EPYC, Intel Xeon).", "r²SCAN single point of a reference in our DFT code (4 atoms): 4 s on 8 vCPUs (AMD EPYC)."]}